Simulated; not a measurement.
{"formula": "V3Ge", "space_group": "Pm-3n", "property": "relaxed structure and ground state", "method": {"name": "PBEsol", "program": "dft", "in_general": "The crystal is relaxed with density functional theory in a plane-wave PAW code, using PBEsol, a GGA functional, with spin. DFT starts from a learned potential's guess (PET-MAD or PET-OMat) where that lies near the starting structure, and from the starting structure too where the guess goes far. A few collinear magnetic orders are tried wherever a moment survives, and the relaxation keeps the starting symmetry unless such an order lowers it. All this is at 0 K, for perfectly ordered crystals, without zero-point energy, spin–orbit coupling, a Hubbard U or long-range dispersion forces."}, "structure": {"cell": {"a": 4.705}, "sites": [["V", "6c", 0.25, 0, 0.5], ["Ge", "2a", 0, 0, 0]], "relaxed_in": "PBEsol", "starting_structure": "a measured one from the Crystallography Open Database", "before_relaxation": {"space_group": "Pm-3n", "cell": {"a": 4.775}, "sites": [["V", "6c", 0.25, 0, 0.5], ["Ge", "2a", 0, 0, 0]]}}, "values": {"volume_Å3_per_atom": 13.02, "density_g_per_cm3": 7.19, "formation_energy_eV_per_atom": -0.386, "band_gap_eV": 0.0, "magnetic_order": "none"}, "measured": ["Measured at an unlisted temperature: a = 4.775 Å (Soviet Physics - Solid State (New York) 20, 2090, 1978; COD 1538974). The relaxed volume is 4.3% smaller."], "notes_on_the_results": {"notes": ["Relaxed V₃Ge: space group Pm-3n, 8 atoms in the primitive cell, 13.02 Å³ per atom, 7.19 g/cm³", "Neighbours: V has 10 V (2 at 2.35 and 8 at 2.88 Å) and 4 Ge at 2.63 Å. Ge has 12 V at 2.63 Å [icosahedron].", "Formation energy: −0.386 eV per atom, from bcc V (space group Im-3m) and Ge (space group Fd-3m).", "Magnetism: no moments. No lower state came from starting with parallel or opposed spins.", "Band gap (PBEsol): none, so it is a metal. The density of states at the Fermi level, averaged over about 0.1 eV, is 1.83 per eV per atom."]}, "run_times": {"this_calculation": ["PBEsol single point, 11 runs: from 3 s (8 atoms, 500 k-points, light settings) to 3.1 min (16 atoms, 250 k-points, spin-polarised, light settings) on 4 vCPUs (Intel Xeon), summing to 7.6 min.", "PBEsol single point (16 atoms, 6×6×6 k-mesh, spin-polarised, light settings): 13 s on 16 vCPUs (AMD EPYC).", "PBEsol relaxation (8 atoms, 500 k-points, 4 steps): 13 s on 4 vCPUs (Intel Xeon).", "PBEsol single point with band energies, 2 runs (8 atoms, 500 k-points, bands at 85 k-points): 8 to 14 s each on 4 vCPUs (Intel Xeon).", "Together these used 36 vCPU-minutes."]}}